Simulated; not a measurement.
{"formula": "Y4ZrIn5", "space_group": "P4/mmm", "property": "magnetic moments under pressure", "method": {"name": "r²SCAN, from cells of slightly less and more volume with the shape and atoms relaxed, at 0 K", "program": "dft", "known_error": "In our tests of r²SCAN on three strongly magnetic metals, the net moment's fall with pressure was within 12% of the measured one in two of them, but three times too small in YFe₂, and in 29 crystals whose d ln m/d ln V was 1 or more, another meta-GGA found no magnetic order in half, and typically differed by a factor of two in the rest."}, "caution": "The crystal's structure or ground state is in some doubt; see the notes after the results.", "structure": {"cell": {"a": 3.383, "c": 22.101}, "sites": [["Y", "2g", 0, 0, 0.1944], ["Y", "2g", 0, 0, 0.3981], ["Zr", "1a", 0, 0, 0], ["In", "1d", 0.5, 0.5, 0.5], ["In", "2h", 0.5, 0.5, 0.0926], ["In", "2h", 0.5, 0.5, 0.2965]], "relaxed_in": "r²SCAN", "starting_structure": "a calculated one from the Alexandria database"}, "values": {"log_moment_slope_with_log_volume": 0.3, "hydrostatic_bulk_modulus_GPa": 66.7}, "ground_state": {"method": "r²SCAN", "program": "dft", "energy_above_hull_meV_per_atom": 30, "magnetic_order": "antiferromagnetic", "kind_of_order_is_decided_in_this_method": false}, "notes_on_the_results": {"notes": ["With 2% less and more volume (steps of 0.02 in ln V), and the shape and atoms relaxed, in the same magnetic order, the pressure changes by +1.39 and −1.28 GPa, which is a bulk modulus of 66.7 GPa. Each 1% of volume changes a by 0.39% and c by 0.22%.", "The integral of the spin density's size, which is 0.18 μB per atom, changes by −0.54% when squeezed and by +0.66% when stretched, so d ln m/d ln V is 0.30.", "The remaining notes are on the crystal's structure and ground state.", "The magnetic order is undecided, since the lowest states are too close to rank with confidence. DFT often gives a metal weak moments that the real one lacks, so this one's may not be real."]}, "run_times": {"this_property": ["r²SCAN relaxation in a fixed cell, 7 runs (10 atoms, 484 k-points, spin-polarised): from 40 s (4 steps) to 84 s (3 steps) on 16 vCPUs, summing to 7.0 min."]}}